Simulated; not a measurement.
{"formula": "C18H12ClN5", "space_group": "P-1", "property": "refractive index and optical absorption", "method": {"name": "r²SCAN+rVV10 by independent particles, moved to HSE06's gap, without excitons, local fields, phonons or spin–orbit coupling", "program": "dft", "known_error": "In our tests on three crystals of molecules or rare-gas atoms the refractive index was 6 to 9% too high, partly because their relaxed cells are denser than the measured ones."}, "notes": ["Local fields, which are strong in a molecule or a molecular ion, would lower the index most along its bonds, and can halve the birefringence.", "The onsets rest on HSE06's gap, which is too narrow in such crystals, and leave out excitons, which lower a real edge and so take back much of that error, or reverse it. In our two tests, that gap lay 0.3 and 0.4 eV above the measured edge of absorption.", "The remaining notes are on the crystal's structure and ground state.", "In a crystal of molecules, the gap in r²SCAN+rVV10 was typically 35 to 45% narrower than by G₀W₀ in our tests."], "structure": {"cell": {"a": 8.259, "b": 8.747, "c": 11.377, "alpha": 101.29, "beta": 96.14, "gamma": 109.97}, "sites": [["C", "2i", 0.0022, 0.067, 0.2831], ["C", "2i", 0.1203, 0.8885, 0.5381], ["C", "2i", 0.0885, 0.4441, 0.862], ["C", "2i", 0.127, 0.9911, 0.65], ["C", "2i", 0.1323, 0.2248, 0.3306], ["C", "2i", 0.1273, 0.3185, 0.4438], ["C", "2i", 0.1248, 0.509, 0.7618], ["C", "2i", 0.2036, 0.3823, 0.9159], ["C", "2i", 0.2586, 0.4881, 0.4925], ["C", "2i", 0.2747, 0.5098, 0.7173], ["C", "2i", 0.3095, 0.8552, 0.0921], ["C", "2i", 0.3481, 0.8275, 0.2062], ["C", "2i", 0.354, 0.3829, 0.8716], ["C", "2i", 0.3605, 0.0201, 0.0819], ["C", "2i", 0.3893, 0.4473, 0.7708], ["C", "2i", 0.4363, 0.9645, 0.3043], ["C", "2i", 0.428, 0.7303, 0.6113], ["C", "2i", 0.4826, 0.1253, 0.2844], ["H", "2i", 0.0031, -0.0098, 0.196], ["H", "2i", -0.0282, 0.4415, 0.8975], ["H", "2i", 0.0351, 0.5553, 0.7175], ["H", "2i", 0.2186, 0.931, 0.4832], ["H", "2i", 0.2299, 0.1142, 0.6823], ["H", "2i", 0.2367, 0.2757, 0.2827], ["H", "2i", 0.2425, 0.7528, 0.0119], ["H", "2i", 0.3114, 0.702, 0.2205], ["H", "2i", 0.331, 0.0463, -0.0057], ["H", "2i", 0.4418, 0.3341, 0.9154], ["H", "2i", 0.4707, 0.9461, 0.3935], ["H", "2i", 0.5049, 0.4491, 0.733], ["N", "2i", 0.003, 0.2637, 0.5087], ["N", "2i", 0.3131, 0.5747, 0.6129], ["N", "2i", 0.3372, 0.5842, 0.4234], ["N", "2i", 0.4458, 0.1535, 0.175], ["N", "2i", 0.4429, 0.7356, 0.4976], ["Cl", "2i", 0.1584, 0.3028, 0.0425]], "relaxed_in": "r²SCAN+rVV10", "starting_structure": "a measured one from the Crystallography Open Database"}, "values": {"refractive_index_at_long_wavelengths": 1.85, "electronic_permittivity": 3.42, "refractive_index_at_589_nm": 1.92, "refractive_index_at_589_nm_by_polarisation": {"at 21° from a": 1.7, "at 24° from c": 1.99, "at 52° from b": 2.04}, "birefringence_at_long_wavelengths": 0.269, "birefringence_at_589_nm": 0.335, "abbe_number": 16, "onset_of_direct_absorption_at_1_per_μm_eV": 4.05, "onset_above_band_gap_eV": 0.02, "onset_of_direct_absorption_at_10_per_μm_eV": 4.1, "direct_absorption_at_589_nm_per_μm": 0, "efficiency_of_an_ideal_solar_cell_0.5_μm_thick_by_direct_absorption_percent": 0.0}, "ground_state": {"method": "r²SCAN+rVV10", "program": "dft", "energy_above_hull_meV_per_atom": 285, "magnetic_order": "none"}, "notes_on_the_results": {"notes": ["Every transition is moved up by 0.71 eV, which makes the least direct gap 4.04 eV, as in HSE06. That is also its band gap.", "The transition across r²SCAN+rVV10's least direct gap, at Γ, is weak: its Kane energy 2|p|²/m is 0.09 eV, as a mean over polarisations. That is summed over the 2 transitions within about 0.03 eV of the lowest. The first transition at that point whose mean Kane energy is 1 eV or more lies 0.10 eV higher. But absorption is strong just above that gap, so the transition across the least direct gap doesn't describe the edge.", "Some polarisation reaches 1 per μm at 4.04 eV, and at 4.19 eV all of them do, a spread of 0.15 eV. The first polarisation lies at 55° from b and the last at 18° from a, 87° apart.", "Up to 11 eV, the mean ε₂, smoothed by 0.1 eV, has peaks of 6.0 at 4.2 eV, 4.7 at 6.2 eV, 1.4 at 8.9 eV and 1.9 at 10.3 eV.", "The remaining notes are on the crystal's structure and ground state.", "Its volume ends 7% smaller than in the measured structure from which it began. The calculation leaves out thermal and zero-point expansion."]}, "run_times": {"this_property": ["HSE06 single point with band energies (72 atoms, 8 k-points, bands at 4 k-points): 29 s on 32 vCPUs (Intel Xeon).", "r²SCAN+rVV10 single point with independent-particle optics (72 atoms, 36 k-points, 293 bands, k·p interpolation between the k-points): 1.7 min on 16 vCPUs (Intel Xeon).", "r²SCAN+rVV10 single point with independent-particle optics (72 atoms, 36 k-points, 1 k-point for the optics, 102 empty bands): 65 s on 16 vCPUs (Intel Xeon).", "Together these used 61 vCPU-minutes."]}}